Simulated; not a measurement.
{"formula": "Rb2CaThSe4", "space_group": "P2/m", "property": "spin–orbit splittings at the band edges", "method": {"name": "r²SCAN with spin–orbit coupling", "program": "dft", "known_error": "In our tests on 11 semiconductors with no atom heavier than tellurium, r²SCAN's split-off energies were typically 5% under the measured ones (in Carrier and Wei, arXiv:cond-mat/0403409), while its gaps are usually too narrow, and its spin splittings have had only one test against measurement (Sakano et al., arXiv:1205.3005)."}, "notes": ["The bands, and so the gap, were made self-consistent with spin–orbit coupling, with no atom moved.", "The crystal has an inversion, which with time reversal keeps every level twofold, so no band's spins are split.", "The remaining notes are on the crystal's structure and ground state.", "The gap in r²SCAN+rVV10 is typically 20 to 30% too narrow, by our tests."], "structure": {"cell": {"a": 7.443, "b": 4.361, "c": 8.273, "beta": 107.65}, "sites": [["Rb", "1a", 0, 0, 0], ["Rb", "1e", 0.5, 0.5, 0], ["Ca", "1f", 0, 0.5, 0.5], ["Th", "1g", 0.5, 0, 0.5], ["Se", "2m", 0.2425, 0, 0.6996], ["Se", "2n", 0.2722, 0.5, 0.2979]], "relaxed_in": "r²SCAN+rVV10", "starting_structure": "a calculated one from the Alexandria database"}, "values": {"r²SCAN_gap_without_the_coupling_eV": 2.38, "r²SCAN_gap_with_the_coupling_eV": 2.31, "valence_top_at": "Γ", "conduction_bottom_at": "Γ", "valence_spin_splitting_meV": 0, "valence_spin_splitting_coefficient_α_eV_Å": 0, "conduction_spin_splitting_meV": 0, "conduction_spin_splitting_coefficient_α_eV_Å": 0}, "ground_state": {"method": "r²SCAN+rVV10", "program": "dft", "energy_above_hull_meV_per_atom": 3, "magnetic_order": "none"}, "notes_on_the_results": {"notes": ["Without the coupling, neither edge is a threefold level that lies clear of the other bands, so no split-off energy is given."]}, "run_times": {"this_property": ["r²SCAN single point, 2 runs (8 atoms): 11 s (36 k-points) and 26 s (144 k-points) on 4 vCPUs (Intel Xeon).", "r²SCAN single point with band energies, 3 runs (8 atoms, 36 k-points): from 15 s (bands at 20 k-points) to 37 s (bands at 100 k-points) on 4 vCPUs (Intel Xeon), summing to 72 s.", "r²SCAN+SOC single point with band energies (8 atoms, 36 k-points, with a search for the band edges over many further k-points): 18 s on 16 vCPUs (Intel Xeon).", "Together these used 12 vCPU-minutes."]}}